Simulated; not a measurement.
{"material": "bilayer AlTe", "family": "van der Waals bilayers", "design": {"layer": "AlTe"}, "joint": "bilayer AlTe", "method": "Two layers in vacuum, at 0 K, with their atoms and lattice relaxed in r²SCAN+rVV10 (PAW, 500 eV, and 700 eV for the lattice). They are also pressed up to 1.2 Å closer and relaxed again, and the lower minimum is kept. Stiffnesses are those between the layers' centres of mass, with each plane of atoms free to move as a whole, and that for shear is the mean of two directions. The parted layers keep the joint's lattice. Where a crystal has two unlike gaps that alternate, only one is calculated. Band gaps are found on a k-mesh, where any spin–orbit shift is r²SCAN's, and any shift to HSE06 is interpolated from a mesh that may be coarser. Energies and forces have no spin–orbit coupling or dipole correction. No other stacking, magnetic order or charge-density wave is sought.", "check_against_measurements": {"summary": "Against the shear modes of few-layer graphene, hBN and 18 stacks of chalcogenides, measured by Raman scattering or pump and probe, the mean shear stiffness was 38% off in a change between two of them, and it met the check's bar only without Bi₂Te₃ (Zhao et al., 2014), which had been set aside beforehand. It was too low in every case, and by 26 to 62% in the tellurides, among them MnBi₂Te₄ (Bartram et al., 2022), the only magnet or ternary, and one crystal's softer direction was threefold off (Froehlicher et al., 2017). Against breathing modes the normal stiffness was too low in 17 of 20 crystals, and most of its error is from Bi₂Te₃ and MnBi₂Te₄, whose measurements others contradict. The gap was 0.15 Å wider on average than 26 bulk crystals' (Crystallography Open Database), or 0.08 Å without the four whose outermost atoms are pnictogens. The work of separation missed its bar, and at 0.19 J/m² off in a change did no better than predicting none.", "properties": {"shear stiffness": {"bar": "met", "least_change_taken_as_resolved": "40%"}, "normal stiffness": {"bar": "missed, with an error in a change of 76% on all 20 crystals, against a bar of 28%, and 104% for predicting no change", "least_change_taken_as_resolved": "80%"}, "gap between the layers": {"bar": "missed, with an error in a change of 0.33 Å, against a bar of 0.15, and 0.64 for predicting no change", "least_change_taken_as_resolved": "0.35 Å"}}, "failed": {"work of separation": "an error in a change of 0.19 J/m², against a bar of 0.10 and 0.19 for predicting no change"}}, "start": "The layers began as they lie in a library's structure of the crystal, which a learned potential had relaxed. The library doesn't list that structure as measured. Their gap began at 4.52 Å. Once relaxed, they were pressed 1.2 Å closer and relaxed again, which led to the same energy, within 0.002 J/m².", "spins": "The calculation has no spin polarisation.", "k_mesh": [15, 15], "values": {"normal_stiffness_GPa_per_nm": 34.5, "breathing_mode_per_cm": 23.3, "breathing_mode_share_of_rigid_motion": 1.0, "shear_stiffness_GPa_per_nm": 9.4, "shear_modes_per_cm": [12.2, 12.2], "gap_between_outermost_nuclei_angstrom": 3.616, "nearest_atoms": "Te–Te", "nearest_distance_angstrom": 4.31, "work_of_separation_J_per_m2": 0.218, "rigid_pull_angstrom_and_J_per_m2": [[-0.3585, 0.0332], [-0.1785, 0.0069], [0.0015, 0.0], [0.1815, 0.0051], [0.3615, 0.017], [0.5415, 0.0325], [0.7215, 0.0492], [0.9015, 0.0659], [1.0815, 0.0818]], "one_layer_as_it_lies_in_the_joint": {"method": "HSE06 plus r²SCAN's spin–orbit shift", "band_gap_eV": 2.42}, "bilayer": {"method": "HSE06 plus r²SCAN's spin–orbit shift", "band_gap_eV": 1.95}}, "structure_before_relaxing": {"lattice_angstrom": [[4.1335, 0.0, 0.0], [-2.0668, 3.5798, 0.0], [0.0, 0.0, 29.16]], "symbols": ["Al", "Te", "Al", "Te", "Al", "Te", "Al", "Te"], "positions_angstrom": [[0.0, 2.387, 8.473], [2.067, 1.193, 7.204], [0.0, 2.387, 11.05], [2.067, 1.193, 12.319], [2.067, 1.193, 18.11], [0.0, 2.387, 16.841], [2.067, 1.193, 20.687], [0.0, 2.387, 21.956]], "layer": [0, 0, 0, 0, 1, 1, 1, 1]}, "structure": {"lattice_angstrom": [[4.0781, 0.0, 0.0], [-2.0391, 3.5318, 0.0], [0.0, 0.0, 29.16]], "symbols": ["Al", "Te", "Al", "Te", "Al", "Te", "Al", "Te"], "positions_angstrom": [[0.0, 2.355, 8.939], [2.039, 1.177, 7.672], [0.0, 2.355, 11.502], [2.039, 1.177, 12.771], [2.039, 1.177, 17.656], [0.0, 2.355, 16.387], [2.039, 1.177, 20.22], [0.0, 2.355, 21.487]], "layer": [0, 0, 0, 0, 1, 1, 1, 1]}, "run_times": ["r²SCAN+rVV10 relaxation of the lattice in the DFT code, 2 runs (8 atoms): 42 to 45 s each on 16 vCPUs (AMD EPYC).", "r²SCAN+rVV10 relaxation (8 atoms): 5 s on 16 vCPUs (AMD EPYC).", "r²SCAN+rVV10 relaxation, 2 runs (4 atoms): 42 to 43 s each on 4 vCPUs (Intel Xeon).", "r²SCAN+rVV10 single points, 6 runs (8 atoms): 84 to 332 s each on 16 vCPUs (AMD EPYC, Intel Xeon).", "r²SCAN+rVV10 band edges, 4 runs (4 to 8 atoms): 4 to 7 s each on 16 vCPUs (AMD EPYC).", "r²SCAN spin–orbit band edges, 2 runs (4 to 8 atoms): 12 to 41 s each on 16 vCPUs (AMD EPYC, Intel Xeon).", "HSE06 band edges, 2 runs (4 to 8 atoms): 16 to 35 s each on 16 vCPUs (AMD EPYC, Intel Xeon)."]}